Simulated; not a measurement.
{"formula": "GaP", "space_group": "F-43m", "property": "sound speeds, the Debye temperature, and rough estimates of the thermal conductivity", "method": {"name": "Christoffel's equation for sound, starting from the crystal as relaxed in rev-vdW-DF2", "program": "VASP 6.6.1", "run_in": "rev-vdW-DF2", "by_quantity": ["Debye temperature, longitudinal speed of sound, transverse speed of sound: rev-vdW-DF2, from the elastic constants"], "in_general": "The elastic constants, from strained cells in the ground state's own method, give the speeds and the Debye temperature. Cahill's model gives the conductivity of a glass, and Slack's formula a rough one for the crystal, with no scattering calculated and the anharmonicity guessed from Poisson's ratio. In our test on 51 measured crystals, with r²SCAN's elastic constants, Slack's was typically off by a factor of 2.6, either way. The ground state's own program gives the stresses. Our own scripts fit the elastic constants to them, and apply the published formulas."}, "structure": {"cell": {"a": 5.484}, "sites": [["Ga", "4a", 0, 0, 0], ["P", "4c", 0.25, 0.25, 0.25]], "relaxed_in": "rev-vdW-DF2", "starting_structure": "a measured one from the Crystallography Open Database"}, "values": {"longitudinal_sound_speed_of_a_polycrystal_in_km/s": 6.01, "shear_sound_speed_of_a_polycrystal_in_km/s": 3.55, "Debye_mean_of_the_sound_speeds_in_km/s": 3.91, "highest_sound_speed_in_any_direction_in_km/s": 6.37, "lowest_sound_speed_in_any_direction_in_km/s": 2.98, "acoustic_impedance_of_a_polycrystal_in_MRayl": 24.4, "Debye_temperature_from_the_elastic_constants_in_K": 424, "least_lattice_thermal_conductivity_at_300_K_by_Cahill's_model_in_W/(m_K)": 0.86, "lattice_thermal_conductivity_at_300_K_by_Slack's_formula_in_W/(m_K)": 35.6}, "notes_on_the_results": {"notes": ["Sound, from the elastic constants by VASP's rev-vdW-DF2: in a polycrystal 6.01 km/s lengthwise and 3.55 in shear, from a bulk modulus of 78.3 GPa, a shear modulus of 51.1 GPa and a density of 4.05 g/cm³. Its acoustic impedance is 24.4 MRayl.", "The three waves' speeds in km/s are 5.58, 3.99 and 3.99 along a. Over all directions they range from 2.98 to 6.37.", "Debye temperature: 424 K, from a mean speed of 3.91 km/s, which is over the single crystal's directions and weights the slowest waves most.", "Cahill's model gives 0.86 W/(m K) at 300 K for the conductivity that its lattice would have as a glass, which is roughly the least that it could have.", "Slack's formula gives 36 W/(m K) at 300 K, for 2 atoms in the primitive cell and a Grüneisen parameter of 1.42, which is only guessed from Poisson's ratio, 0.23. No scattering of phonons was calculated."]}, "run_times": {"this_calculation": ["The learned potential PET-OMat, finite-difference Hessian to precondition DFT's relaxation, 2 runs (2 atoms): 9 s each on 4 vCPUs (AMD EPYC).", "VASP, rev-vdW-DF2 relaxation in a fixed cell for the elastic constants, 2 runs (2 atoms, 432 k-points, 2 steps): 21 to 23 s each on 16 vCPUs (AMD EPYC).", "Together these used 13 vCPU-minutes."]}}